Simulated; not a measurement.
{"material": "amorphous Al₅₀Si₅₀ oxide", "family": "silicate glasses and oxynitrides", "design": {"base": "Si", "second": "Al", "second_percent": 50, "third": null, "third_percent": 0, "fourth": null, "fourth_percent": 0, "nitrogen": 0}, "nominal_atomic_percent": {"Al": 18.18, "O": 63.64, "Si": 18.18}, "method": "One cell of this glass, which learned potentials quenched from the melt and DFT then relaxed. One cell's values scatter about the glass's. Springs kept the hot anions from pairing. So fast a quench leaves more disorder than a real glass has, and the composition may really crystallise or unmix. VASP then calculated the cells in r²SCAN+rVV10 at one k-point, without spin. A cell counts as relaxed if no force is over 0.15 eV/Å. A learned potential proposes how the ions follow a strain or a field, and directions in which it slides are pinned. That can leave one cell's modulus a fifth too high. The moduli are Voigt's averages, an upper bound. Neighbours are counted within 1.32 times the cation's usual distance to its three nearest anions, and their means are over the cations. The mean bond length averages each kind of bond's median. The formation energy is from the elements' crystals and molecules, whose runs had their own cutoff and k-meshes, with no correction. The electrons' responses are plain r²SCAN's. The spectrum is of independent electrons on a finer mesh, with the empty bands raised by HSE06's shift. Tauc's line is fitted where α is 30,000 to 200,000 per cm, and no gap is given where it ends well below the cells' lowest transitions. The index is at 633 nm, from ε∞ in a finite field, with that spectrum's dispersion.", "check_against_measurements": {"summary": "Against measurements on dense films and bulk glasses of oxides and oxynitrides, this method's mean error, and its root-mean-square error in a change, were: density 1% low and 5% (45 cases); Young's modulus 18% low and 21% (29 cases); index 1% high and 3% (34 cases); dielectric constant κ 3% low and 37% (76 cases); Tauc gap 13% low and 23% (31 cases, and 1 with no value). Over amorphous materials of all sorts, they were 1% high and 2% for 50 bond lengths, and 1% high and 13% for 53 coordination numbers. No formation energy or thermal conductivity was compared.", "properties": {"density": {"bar": "met", "least_change_taken_as_resolved": "12%"}, "Young's modulus": {"bar": "missed, with an error in a change of 21% (23% among films), against a bar of 11% and 64% for predicting no change", "least_change_taken_as_resolved": "26%"}, "refractive index": {"bar": "missed, with an error in a change of 4.1% among films, against a bar of 3.5% and 19% for predicting no change", "least_change_taken_as_resolved": "7%"}, "dielectric constant κ": {"bar": "missed, with an error in a change of 37% (45% among films), against a bar of 15% and 90% for predicting no change", "least_change_taken_as_resolved": "57%"}, "Tauc gap": {"bar": "missed, with an error in a change of 23%, against a bar of 9% and 39% for predicting no change", "least_change_taken_as_resolved": "26%"}, "mean bond length": {"bar": "missed, with an error in a change of 2.7% among films, against a bar of 2% and 22% for predicting no change", "least_change_taken_as_resolved": "4%"}, "mean coordination number": {"bar": "missed, with an error in a change of 13% (15% among films), against a bar of 10% and 69% for predicting no change", "least_change_taken_as_resolved": "17%"}}}, "atoms_in_the_cell": {"Al": 18, "O": 63, "Si": 18}, "density_g_per_cm3": 2.44, "youngs_modulus_gpa": 82.337, "mean_coordination": 4.167, "mean_bond_length_angstrom": 1.714, "formation_energy_ev_per_atom": -3.035, "bulk_modulus_gpa": 53.456, "shear_modulus_gpa": 33.113, "failures": [], "structure_from_the_learned_potential": {"cubic_cell_side_angstrom": 11.095, "positions_angstrom": {"Al": [[9.002, 9.537, 6.631], [4.79, 3.702, 10.746], [10.493, 8.36, 3.959], [9.651, 5.605, 4.586], [0.638, 0.157, 6.982], [7.434, 7.64, 5.253], [5.587, 9.699, 5.742], [4.151, 7.914, 4.193], [0.142, 6.466, 1.828], [10.466, 2.386, 1.207], [9.505, 6.625, 7.522], [7.452, 8.086, 8.715], [1.904, 2.227, 11.059], [7.549, 4.13, 0.972], [0.941, 8.348, 6.86], [7.794, 1.981, 10.594], [9.992, 9.068, 9.323], [7.898, 10.154, 3.843]], "O": [[3.252, 6.464, 4.232], [2.692, 2.916, 7.289], [3.436, 0.71, 8.157], [9.685, 9.957, 3.418], [0.577, 4.317, 7.626], [4.2, 4.302, 5.398], [10.479, 8.163, 7.749], [5.099, 5.405, 11.008], [9.195, 4.031, 4.024], [1.788, 9.786, 7.506], [8.369, 9.532, 8.323], [7.87, 5.976, 4.656], [10.074, 5.994, 0.618], [5.187, 2.278, 6.794], [8.873, 2.976, 0.7], [10.652, 10.702, 9.152], [0.027, 1.682, 10.771], [7.068, 0.466, 10.912], [4.867, 8.19, 2.654], [6.766, 3.711, 5.213], [5.078, 2.125, 4.163], [4.613, 9.747, 7.159], [1.602, 6.761, 6.961], [6.672, 7.323, 1.072], [10.218, 10.71, 6.439], [2.709, 0.721, 10.988], [9.282, 8.156, 5.321], [8.958, 1.761, 9.311], [9.614, 5.665, 8.976], [7.45, 9.764, 5.685], [2.252, 9.389, 0.751], [1.701, 0.311, 5.602], [6.889, 9.862, 1.761], [5.509, 0.972, 1.967], [0.734, 8.848, 5.106], [1.595, 5.583, 1.57], [1.121, 10.62, 3.238], [7.499, 0.754, 3.673], [0.407, 1.672, 8.084], [7.71, 5.529, 10.857], [0.112, 8.484, 10.487], [0.333, 8.204, 2.055], [10.869, 10.469, 1.069], [2.926, 4.001, 3.176], [6.481, 3.132, 11.064], [4.526, 2.883, 9.258], [8.76, 7.791, 10.0], [3.31, 9.593, 9.502], [1.044, 3.034, 1.426], [7.448, 8.373, 3.498], [10.534, 6.58, 3.493], [10.366, 5.792, 6.186], [3.163, 9.306, 4.62], [7.837, 7.189, 7.192], [5.599, 7.952, 5.325], [1.725, 3.285, 9.71], [6.127, 7.4, 9.555], [1.534, 4.761, 5.202], [5.391, 10.627, 4.3], [7.008, 4.436, 2.568], [4.787, 10.197, 0.323], [10.266, 1.368, 2.574], [3.303, 3.444, 0.655]], "Si": [[10.757, 10.967, 2.611], [5.881, 0.873, 3.553], [7.616, 4.414, 4.05], [5.279, 3.108, 5.407], [9.198, 6.245, 10.411], [4.022, 2.202, 7.919], [3.244, 10.306, 10.96], [6.241, 6.489, 10.859], [6.056, 10.984, 0.896], [10.431, 1.16, 9.387], [0.658, 9.14, 0.736], [0.887, 5.413, 6.508], [3.012, 4.93, 4.496], [2.252, 4.144, 1.734], [6.37, 8.374, 2.241], [1.384, 3.079, 8.201], [1.801, 10.127, 4.63], [3.362, 10.2, 8.028]]}}, "structure_relaxed_by_dft": {"cubic_cell_side_angstrom": 11.08, "positions_angstrom": {"Al": [[8.981, 9.549, 6.591], [4.789, 3.688, 10.74], [10.473, 8.349, 3.95], [9.647, 5.586, 4.578], [0.644, 0.169, 6.963], [7.428, 7.626, 5.248], [5.58, 9.692, 5.728], [4.143, 7.896, 4.193], [0.141, 6.458, 1.828], [10.456, 2.397, 1.215], [9.489, 6.616, 7.507], [7.43, 8.088, 8.687], [1.901, 2.22, 11.056], [7.534, 4.129, 0.968], [0.936, 8.333, 6.848], [7.794, 1.976, 10.587], [9.985, 9.053, 9.295], [7.867, 10.142, 3.79]], "O": [[3.24, 6.453, 4.238], [2.688, 2.914, 7.278], [3.422, 0.707, 8.144], [9.66, 9.939, 3.401], [0.565, 4.308, 7.627], [4.201, 4.31, 5.413], [10.472, 8.14, 7.742], [5.096, 5.391, 11.003], [9.189, 4.021, 3.995], [1.789, 9.769, 7.49], [8.361, 9.523, 8.288], [7.869, 5.961, 4.657], [10.041, 5.987, 0.632], [5.181, 2.261, 6.781], [8.863, 2.979, 0.702], [10.642, 10.684, 9.144], [0.033, 1.68, 10.77], [7.089, 0.452, 10.924], [4.865, 8.15, 2.65], [6.771, 3.703, 5.218], [5.064, 2.155, 4.145], [4.62, 9.731, 7.158], [1.6, 6.748, 6.953], [6.681, 7.338, 1.042], [10.213, 10.705, 6.421], [2.724, 0.721, 10.99], [9.272, 8.152, 5.319], [8.952, 1.769, 9.3], [9.604, 5.652, 8.961], [7.431, 9.756, 5.649], [2.247, 9.374, 0.761], [1.715, 0.318, 5.592], [6.881, 9.864, 1.819], [5.483, 0.981, 1.961], [0.732, 8.836, 5.099], [1.599, 5.584, 1.564], [1.113, 10.604, 3.232], [7.477, 0.767, 3.663], [0.416, 1.665, 8.081], [7.691, 5.521, 10.833], [0.109, 8.463, 10.469], [0.319, 8.197, 2.055], [10.84, 10.456, 1.06], [2.932, 3.995, 3.176], [6.475, 3.116, 11.051], [4.52, 2.875, 9.249], [8.742, 7.782, 9.971], [3.303, 9.582, 9.496], [1.044, 3.039, 1.433], [7.453, 8.332, 3.492], [10.525, 6.568, 3.491], [10.35, 5.779, 6.177], [3.162, 9.29, 4.605], [7.821, 7.181, 7.175], [5.593, 7.946, 5.311], [1.726, 3.28, 9.708], [6.108, 7.4, 9.528], [1.527, 4.734, 5.202], [5.365, 10.637, 4.301], [6.985, 4.444, 2.562], [4.797, 10.164, 0.331], [10.258, 1.375, 2.579], [3.302, 3.441, 0.655]], "Si": [[10.734, 10.954, 2.606], [5.86, 0.892, 3.548], [7.607, 4.406, 4.042], [5.277, 3.113, 5.406], [9.182, 6.236, 10.395], [4.018, 2.195, 7.908], [3.247, 10.287, 10.958], [6.227, 6.486, 10.831], [6.052, 10.971, 0.912], [10.424, 1.158, 9.38], [0.651, 9.127, 0.731], [0.881, 5.399, 6.506], [3.006, 4.917, 4.503], [2.258, 4.145, 1.735], [6.369, 8.344, 2.245], [1.384, 3.076, 8.199], [1.8, 10.114, 4.622], [3.357, 10.182, 8.018]]}}, "run_times": ["melt and quench on the learned potential PET-MAD-S 1.6, 6 runs (99 atoms): 3,460 to 7,322 s each on 4 vCPUs (AMD EPYC, Intel Xeon).", "r²SCAN+rVV10 relaxation in VASP, 6 runs (99 atoms): 212 to 810 s each on 16 vCPUs (AMD EPYC, Intel Xeon).", "r²SCAN response to a field in VASP, 4 runs (99 atoms): 563 to 975 s each on 16 vCPUs (AMD EPYC, Intel Xeon).", "r²SCAN+rVV10 force constants in VASP, 4 runs (99 atoms): 363 to 552 s each on 16 vCPUs (AMD EPYC, Intel Xeon).", "r²SCAN+rVV10 elastic constants in VASP, 6 runs (99 atoms): 612 to 950 s each on 16 vCPUs (AMD EPYC, Intel Xeon).", "HSE06 levels in VASP, 4 runs (99 atoms): 80 to 132 s each on 16 vCPUs (AMD EPYC, Intel Xeon).", "r²SCAN optical spectrum in VASP, 4 runs (99 atoms): 340 to 632 s each on 16 vCPUs (AMD EPYC, Intel Xeon)."]}